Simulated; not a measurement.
{"formula": "KBiS2", "space_group": "R-3m", "property": "point defect", "of": {"defect": "interstitial H"}, "method": {"name": "DD-RSH-CAM supercell at one k-point, with the atoms held where r²SCAN+rVV10 left them after a search in PBEsol, and corrected for its size", "program": "VASP 6.6.1, with our DFT code for the band gap and the permittivities, and pydefect 0.10.1 for the correction", "known_error": "Hydrogen's levels were 0.13 eV from measured ones on average in eight semiconductors."}, "notes": ["Charges from +1 to −1 were calculated, in a supercell of 48 atoms whose images lie 11.3 Å apart. There, at one mean-value k-point, away from Γ, VASP relaxed ten defect structures with PBEsol, and then, with r²SCAN+rVV10, the best at each charge that the defect held. A relaxation stops, often at its first step in the second functional, once it is predicted to gain under 4 meV more in the first or 8 meV in the second, and that gain is counted. One that runs out of steps may have up to 50 meV left. The size correction (after Kumagai and Oba) uses a static permittivity of 8 to 60 by axis.", "VASP then ran DD-RSH-CAM on four of the defect's structures and on the perfect cell, with the atoms held. Those are the states that were stable in r²SCAN or might become so, and the hybrid hasn't tested any other charge. The valence-band top is the perfect cell's highest level, moved by r²SCAN's step from its k-point to the true top, and the gap of 2.4 eV is DD-RSH-CAM's by our DFT code. These values leave out spin–orbit coupling, which narrows the ground state's gap by 0.55 eV. DD-RSH-CAM's share of exact exchange falls from 100% at short range to 14% at long range, which is the inverse of the crystal's electronic permittivity, and is half way between at 0.4 Å.", "Only its likeliest places were calculated, so a lower one may have been missed. Only the nearest neighbours are listed, so longer bonds may be left out.", "The remaining notes are on the crystal's structure and ground state.", "Without spin–orbit coupling, the gap in r²SCAN+rVV10 of a compound of Pb, Bi or Po can be far wider than the real one, as it is in PbTe and Bi₂Te₃.", "With spin–orbit coupling a gap in r²SCAN+rVV10 is usually too narrow, so it needn't be nearer the real one than the gap without."], "caution": "The crystal's structure or ground state is in some doubt; see the notes after the results.", "structure": {"cell": {"a": 4.105, "c": 22.032}, "sites": [["K", "3a", 0, 0, 0], ["Bi", "3b", 0, 0, 0.5], ["S", "6c", 0, 0, 0.2382]], "relaxed_in": "r²SCAN+rVV10", "starting_structure": "a measured one from the Crystallography Open Database"}, "values": {"host_band_gap_eV": 2.36, "stable_charges": [1, -1], "transition_levels": [{"charges": "+1/-1", "above_valence_band_eV": 2.18, "below_conduction_band_eV": 0.18}]}, "ground_state": {"method": "r²SCAN+rVV10", "program": "our DFT code", "energy_above_hull_meV_per_atom": 0, "magnetic_order": "none"}, "notes_on_the_results": {"notes": ["As the Fermi level rises through the gap, the defect's charge goes from +1 to −1. (+1/−1) lies 2.18 eV above the valence-band top and 0.18 eV below the conduction-band bottom. It takes more than one electron at once (negative U), and there the charge 0 lies 0.17 eV higher by a hydrogen-like estimate.", "Counting from the valence-band top, the study from r²SCAN+rVV10's energies, in HSE06's gap of 2.1 eV, has (+1/−1) at 1.89 eV. That puts (+1/−1) 0.25 eV below HSE06's conduction-band bottom.", "At a charge of +1, it has 1 S at 1.36 Å. At a charge of −1, it has 1 Bi at 1.93 Å and 3 K at 2.55 to 2.59 Å.", "The remaining notes are on the crystal's structure and ground state.", "Learned potentials relaxed some other structures of this formula and put them higher, and DFT didn't calculate them, so one may still be lower."]}, "run_times": {"this_property": ["Our DFT code, r²SCAN DFPT permittivity and Born charges with their ground state (4 atoms, 196 k-points, further k-points of its own for the field's response): 22 s on 4 vCPUs (AMD EPYC).", "Our DFT code, RPA@r²SCAN dielectric matrix at one q-point with its ground state (4 atoms, 4 k-points, 962 empty bands, 150 eV screening cutoff): 5 s on 16 vCPUs (AMD EPYC).", "Our DFT code, DD-RSH-CAM single point (4 atoms, 100 k-points): 14 s on 16 vCPUs (AMD EPYC).", "Our DFT code, DD-RSH-CAM's screened stand-in single point with band energies (4 atoms, 100 k-points, bands at 5 k-points): 40 s on 16 vCPUs (AMD EPYC).", "Our DFT code, r²SCAN single point, 2 runs (4 atoms): 4 s (100 k-points) and 6 s (392 k-points) on 4 vCPUs (AMD EPYC).", "Our DFT code, r²SCAN single point with band energies, 4 runs (4 atoms, 100 k-points): from 4 s (bands at 15 k-points) to 7 s (bands at 69 k-points) on 4 vCPUs (AMD EPYC), summing to 22 s.", "Our DFT code, HSE06 single point with band energies (4 atoms, 100 k-points, bands at 5 k-points): 34 s on 16 vCPUs (AMD EPYC).", "Our DFT code, r²SCAN single point with band energies (4 atoms, 196 k-points, bands at 4 k-points): 7 s on 4 vCPUs (AMD EPYC).", "Our DFT code, r²SCAN DFPT Γ-point phonons, permittivity and Born charges with their ground state (4 atoms, 196 k-points, further k-points of its own for the field's response): 22 s on 4 vCPUs (AMD EPYC).", "Our DFT code, r²SCAN DFPT Γ-point phonons with their ground state (4 atoms, 578 k-points): 13 s on 16 vCPUs (AMD EPYC).", "pydefect, finite-size charge corrections, 15 runs: 2 to 3 s each on 4 vCPUs, summing to 32 s.", "Its runs, timed or not, include those on the perfect crystal, and the semilocal search for the defect's structures."]}}